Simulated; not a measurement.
{"formula": "Na2Mg(SO4)2·4H2O", "space_group": "P2_1/c", "property": "infrared spectrum", "method": {"name": "r²SCAN, from the harmonic vibrations at Γ and the Born charges", "program": "dft", "known_error": "In our tests of r²SCAN on 200 measured infrared and Raman lines of 41 crystals, half of the frequencies were within 1.6% and nine in ten within 7%, soft ones worst, but no intensity was compared with a measurement."}, "notes": ["By symmetry, the optical modes are 36Ag + 36Bg, seen in Raman spectra alone; and 38Au + 37Bu, seen in infrared spectra alone.", "Only a few kinds of bond are examined in naming a mode's motion, so it may also stretch others.", "The lines are at their harmonic, transverse frequencies. Stability away from Γ wasn't calculated. Intensities are areas, averaged over directions and for a mole of the formula as it's written. A relative one has the largest as 100, and is null where symmetry forbids the line. Brackets give the direction of the field that is absorbed. Only the main shares of the kinetic energy are given.", "Harmonic stretches of bonds to H lie several per cent above the real ones.", "The remaining notes are on the crystal's structure and ground state.", "The gap in r²SCAN is typically 20 to 30% too narrow, by our tests."], "caution": "Some of these results are doubtful; see the notes after them.", "structure": {"cell": {"a": 5.451, "b": 8.244, "c": 11.077, "beta": 100.17}, "sites": [["Na", "4e", 0.1218, 0.0741, 0.364], ["Mg", "2a", 0, 0, 0], ["H", "4e", 0.2211, 0.6368, 0.3412], ["H", "4e", 0.2322, 0.0527, 0.8175], ["H", "4e", 0.2368, 0.723, 0.0127], ["H", "4e", 0.3294, 0.6997, 0.6381], ["S", "4e", 0.3777, 0.2101, 0.6364], ["O", "4e", 0.1236, 0.5358, 0.3364], ["O", "4e", 0.1789, 0.7116, 0.5758], ["O", "4e", 0.2165, 0.0779, 0.5805], ["O", "4e", 0.3116, 0.1357, 0.0706], ["O", "4e", 0.3566, 0.2284, 0.7684], ["O", "4e", 0.356, 0.6734, 0.8687]], "relaxed_in": "r²SCAN", "starting_structure": "a measured one from the Crystallography Open Database"}, "values": {"infrared_active_lines": 75, "strongest_line_cm-1": 3495, "its_intensity_km_per_mol": 2462, "total_intensity_km_per_mol": 19027, "highest_polar_longitudinal_frequency_cm-1": 3542, "lines": [{"frequency_cm-1": 71, "symmetry": "Bu (⊥ b)", "relative_intensity": 0, "raman_active": false, "kinetic_energy": "O 71%"}, {"frequency_cm-1": 83, "symmetry": "Ag", "relative_intensity": null, "raman_active": true, "kinetic_energy": "O 62%, S 23%", "motion": "shifts SO₄ groups"}, {"frequency_cm-1": 83, "symmetry": "Bg", "relative_intensity": null, "raman_active": true, "kinetic_energy": "O 62%, Na 19%, S 18%"}, {"frequency_cm-1": 85, "symmetry": "Ag", "relative_intensity": null, "raman_active": true, "kinetic_energy": "O 86%", "motion": "turns SO₄ groups"}, {"frequency_cm-1": 87, "symmetry": "Bg", "relative_intensity": null, "raman_active": true, "kinetic_energy": "O 84%"}, {"frequency_cm-1": 87, "symmetry": "Au (∥ b)", "relative_intensity": 0, "raman_active": false, "kinetic_energy": "O 61%, S 19%", "motion": "shifts SO₄ groups"}, {"frequency_cm-1": 97, "symmetry": "Au (∥ b)", "relative_intensity": 0, "raman_active": false, "kinetic_energy": "O 77%", "motion": "turns SO₄ groups"}, {"frequency_cm-1": 106, "symmetry": "Bu (⊥ b)", "relative_intensity": 0, "raman_active": false, "kinetic_energy": "O 79%"}, {"frequency_cm-1": 107, "symmetry": "Bg", "relative_intensity": null, "raman_active": true, "kinetic_energy": "O 70%, Na 17%"}, {"frequency_cm-1": 118, "symmetry": "Au (∥ b)", "relative_intensity": 0, "raman_active": false, "kinetic_energy": "O 50%, Na 24%, S 22%", "motion": "shifts SO₄ groups"}, {"frequency_cm-1": 118, "symmetry": "Ag", "relative_intensity": null, "raman_active": true, "kinetic_energy": "O 61%, S 22%, Na 17%", "motion": "shifts SO₄ groups"}, {"frequency_cm-1": 122, "symmetry": "Bu (⊥ b)", "relative_intensity": 3, "raman_active": false, "kinetic_energy": "O 64%, Na 26%"}, {"frequency_cm-1": 123, "symmetry": "Ag", "relative_intensity": null, "raman_active": true, "kinetic_energy": "O 75%, S 20%", "motion": "shifts SO₄ groups"}, {"frequency_cm-1": 128, "symmetry": "Bg", "relative_intensity": null, "raman_active": true, "kinetic_energy": "O 77%, Na 17%", "motion": "turns SO₄ groups"}, {"frequency_cm-1": 131, "symmetry": "Au (∥ b)", "relative_intensity": 0, "raman_active": false, "kinetic_energy": "O 71%, Na 19%"}, {"frequency_cm-1": 132, "symmetry": "Au (∥ b)", "relative_intensity": 0, "raman_active": false, "kinetic_energy": "O 66%, Na 19%"}, {"frequency_cm-1": 135, "symmetry": "Bg", "relative_intensity": null, "raman_active": true, "kinetic_energy": "O 55%, Na 32%"}, {"frequency_cm-1": 142, "symmetry": "Ag", "relative_intensity": null, "raman_active": true, "kinetic_energy": "Na 79%, O 18%"}, {"frequency_cm-1": 144, "symmetry": "Ag", "relative_intensity": null, "raman_active": true, "kinetic_energy": "O 57%, Na 39%"}, {"frequency_cm-1": 150, "symmetry": "Bu (⊥ b)", "relative_intensity": 1, "raman_active": false, "kinetic_energy": "O 74%, Na 22%", "motion": "turns SO₄ groups"}, {"frequency_cm-1": 156, "symmetry": "Bg", "relative_intensity": null, "raman_active": true, "kinetic_energy": "O 56%, Na 26%, S 18%"}, {"frequency_cm-1": 156, "symmetry": "Au (∥ b)", "relative_intensity": 0, "raman_active": false, "kinetic_energy": "O 45%, Na 35%, Mg 18%"}, {"frequency_cm-1": 161, "symmetry": "Bu (⊥ b)", "relative_intensity": 2, "raman_active": false, "kinetic_energy": "Na 62%, O 20%"}, {"frequency_cm-1": 166, "symmetry": "Ag", "relative_intensity": null, "raman_active": true, "kinetic_energy": "O 70%, Na 25%"}, {"frequency_cm-1": 167, "symmetry": "Bu (⊥ b)", "relative_intensity": 2, "raman_active": false, "kinetic_energy": "O 71%"}, {"frequency_cm-1": 171, "symmetry": "Bg", "relative_intensity": null, "raman_active": true, "kinetic_energy": "Na 50%, O 43%"}, {"frequency_cm-1": 173, "symmetry": "Au (∥ b)", "relative_intensity": 5, "raman_active": false, "kinetic_energy": "Na 59%, O 34%"}, {"frequency_cm-1": 185, "symmetry": "Au (∥ b)", "relative_intensity": 2, "raman_active": false, "kinetic_energy": "O 58%, Mg 21%"}, {"frequency_cm-1": 186, "symmetry": "Ag", "relative_intensity": null, "raman_active": true, "kinetic_energy": "O 58%, Na 36%"}, {"frequency_cm-1": 190, "symmetry": "Bg", "relative_intensity": null, "raman_active": true, "kinetic_energy": "Na 49%, O 38%"}, {"frequency_cm-1": 192, "symmetry": "Au (∥ b)", "relative_intensity": 3, "raman_active": false, "kinetic_energy": "O 62%, Na 20%"}, {"frequency_cm-1": 194, "symmetry": "Bu (⊥ b)", "relative_intensity": 5, "raman_active": false, "kinetic_energy": "O 46%, Na 41%"}, {"frequency_cm-1": 197, "symmetry": "Bu (⊥ b)", "relative_intensity": 5, "raman_active": false, "kinetic_energy": "O 43%, Na 31%, Mg 19%"}, {"frequency_cm-1": 202, "symmetry": "Ag", "relative_intensity": null, "raman_active": true, "kinetic_energy": "O 62%, Na 29%", "motion": "shifts H₂O groups"}, {"frequency_cm-1": 202, "symmetry": "Bg", "relative_intensity": null, "raman_active": true, "kinetic_energy": "O 52%, Na 40%"}, {"frequency_cm-1": 207, "symmetry": "Ag", "relative_intensity": null, "raman_active": true, "kinetic_energy": "O 76%"}, {"frequency_cm-1": 214, "symmetry": "Au (∥ b)", "relative_intensity": 0, "raman_active": false, "kinetic_energy": "O 70%, Na 16%"}, {"frequency_cm-1": 217, "symmetry": "Bu (⊥ b)", "relative_intensity": 1, "raman_active": false, "kinetic_energy": "O 52%, Mg 22%, Na 19%"}, {"frequency_cm-1": 220, "symmetry": "Au (∥ b)", "relative_intensity": 0, "raman_active": false, "kinetic_energy": "O 50%, Na 31%"}, {"frequency_cm-1": 221, "symmetry": "Bg", "relative_intensity": null, "raman_active": true, "kinetic_energy": "O 73%, Na 17%"}, {"frequency_cm-1": 226, "symmetry": "Bu (⊥ b)", "relative_intensity": 1, "raman_active": false, "kinetic_energy": "O 64%, Na 23%"}, {"frequency_cm-1": 229, "symmetry": "Bg", "relative_intensity": null, "raman_active": true, "kinetic_energy": "O 89%", "motion": "shifts H₂O groups"}, {"frequency_cm-1": 237, "symmetry": "Au (∥ b)", "relative_intensity": 1, "raman_active": false, "kinetic_energy": "O 80%", "motion": "shifts H₂O groups"}, {"frequency_cm-1": 238, "symmetry": "Ag", "relative_intensity": null, "raman_active": true, "kinetic_energy": "O 78%", "motion": "shifts H₂O groups"}, {"frequency_cm-1": 242, "symmetry": "Bu (⊥ b)", "relative_intensity": 6, "raman_active": false, "kinetic_energy": "O 80%", "motion": "shifts H₂O groups"}, {"frequency_cm-1": 262, "symmetry": "Au (∥ b)", "relative_intensity": 0, "raman_active": false, "kinetic_energy": "O 77%", "motion": "shifts H₂O groups"}, {"frequency_cm-1": 264, "symmetry": "Ag", "relative_intensity": null, "raman_active": true, "kinetic_energy": "O 79%", "motion": "shifts H₂O groups"}, {"frequency_cm-1": 270, "symmetry": "Bu (⊥ b)", "relative_intensity": 1, "raman_active": false, "kinetic_energy": "O 78%", "motion": "shifts H₂O groups"}, {"frequency_cm-1": 273, "symmetry": "Bu (⊥ b)", "relative_intensity": 0, "raman_active": false, "kinetic_energy": "O 65%, Mg 16%", "motion": "shifts H₂O groups"}, {"frequency_cm-1": 276, "symmetry": "Bg", "relative_intensity": null, "raman_active": true, "kinetic_energy": "O 84%", "motion": "shifts H₂O groups"}, {"frequency_cm-1": 277, "symmetry": "Ag", "relative_intensity": null, "raman_active": true, "kinetic_energy": "O 71%, Na 21%", "motion": "shifts H₂O groups"}, {"frequency_cm-1": 278, "symmetry": "Au (∥ b)", "relative_intensity": 0, "raman_active": false, "kinetic_energy": "O 67%, Na 17%", "motion": "shifts H₂O groups"}, {"frequency_cm-1": 280, "symmetry": "Bg", "relative_intensity": null, "raman_active": true, "kinetic_energy": "O 69%, Na 23%", "motion": "shifts H₂O groups"}, {"frequency_cm-1": 312, "symmetry": "Ag", "relative_intensity": null, "raman_active": true, "kinetic_energy": "O 90%", "motion": "shifts H₂O groups"}, {"frequency_cm-1": 312, "symmetry": "Bg", "relative_intensity": null, "raman_active": true, "kinetic_energy": "O 87%", "motion": "shifts H₂O groups"}, {"frequency_cm-1": 320, "symmetry": "Au (∥ b)", "relative_intensity": 6, "raman_active": false, "kinetic_energy": "Mg 69%, O 25%", "motion": "stretches Mg–O"}, {"frequency_cm-1": 324, "symmetry": "Bu (⊥ b)", "relative_intensity": 5, "raman_active": false, "kinetic_energy": "Mg 64%, O 29%", "motion": "stretches Mg–O"}, {"frequency_cm-1": 358, "symmetry": "Ag", "relative_intensity": null, "raman_active": true, "kinetic_energy": "O 92%", "motion": "shifts H₂O groups"}, {"frequency_cm-1": 364, "symmetry": "Bg", "relative_intensity": null, "raman_active": true, "kinetic_energy": "O 92%", "motion": "shifts H₂O groups"}, {"frequency_cm-1": 414, "symmetry": "Au (∥ b)", "relative_intensity": 1, "raman_active": false, "kinetic_energy": "Mg 49%, O 45%", "motion": "stretches Mg–O"}, {"frequency_cm-1": 414, "symmetry": "Bu (⊥ b)", "relative_intensity": 1, "raman_active": false, "kinetic_energy": "O 53%, Mg 42%", "motion": "stretches Mg–O"}, {"frequency_cm-1": 439, "symmetry": "Au (∥ b)", "relative_intensity": 0, "raman_active": false, "kinetic_energy": "O 86%", "motion": "bends SO₄ groups"}, {"frequency_cm-1": 443, "symmetry": "Bg", "relative_intensity": null, "raman_active": true, "kinetic_energy": "O 95%", "motion": "bends SO₄ groups"}, {"frequency_cm-1": 446, "symmetry": "Au (∥ b)", "relative_intensity": 1, "raman_active": false, "kinetic_energy": "O 73%, Mg 18%", "motion": "bends SO₄ groups"}, {"frequency_cm-1": 447, "symmetry": "Ag", "relative_intensity": null, "raman_active": true, "kinetic_energy": "O 99%", "motion": "bends SO₄ groups"}, {"frequency_cm-1": 449, "symmetry": "Bu (⊥ b)", "relative_intensity": 0, "raman_active": false, "kinetic_energy": "O 87%", "motion": "bends SO₄ groups"}, {"frequency_cm-1": 456, "symmetry": "Bu (⊥ b)", "relative_intensity": 4, "raman_active": false, "kinetic_energy": "O 73%, Mg 23%", "motion": "stretches Mg–O"}, {"frequency_cm-1": 460, "symmetry": "Bg", "relative_intensity": null, "raman_active": true, "kinetic_energy": "O 92%", "motion": "bends SO₄ groups"}, {"frequency_cm-1": 469, "symmetry": "Ag", "relative_intensity": null, "raman_active": true, "kinetic_energy": "O 94%", "motion": "bends SO₄ groups"}, {"frequency_cm-1": 472, "symmetry": "Bu (⊥ b)", "relative_intensity": 4, "raman_active": false, "kinetic_energy": "O 68%, Mg 24%", "motion": "stretches Mg–O"}, {"frequency_cm-1": 486, "symmetry": "Au (∥ b)", "relative_intensity": 2, "raman_active": false, "kinetic_energy": "O 71%, Mg 22%", "motion": "stretches Mg–O"}, {"frequency_cm-1": 526, "symmetry": "Bu (⊥ b)", "relative_intensity": 7, "raman_active": false, "kinetic_energy": "H 74%, O 19%", "motion": "turns H₂O groups"}, {"frequency_cm-1": 531, "symmetry": "Ag", "relative_intensity": null, "raman_active": true, "kinetic_energy": "H 78%, O 16%", "motion": "turns H₂O groups"}, {"frequency_cm-1": 540, "symmetry": "Bg", "relative_intensity": null, "raman_active": true, "kinetic_energy": "H 83%, O 16%", "motion": "turns H₂O groups"}, {"frequency_cm-1": 541, "symmetry": "Au (∥ b)", "relative_intensity": 3, "raman_active": false, "kinetic_energy": "H 83%, O 16%", "motion": "turns H₂O groups"}, {"frequency_cm-1": 588, "symmetry": "Bg", "relative_intensity": null, "raman_active": true, "kinetic_energy": "O 63%, S 19%, H 18%", "motion": "bends SO₄ groups"}, {"frequency_cm-1": 600, "symmetry": "Bu (⊥ b)", "relative_intensity": 5, "raman_active": false, "kinetic_energy": "O 75%, S 21%", "motion": "bends SO₄ groups"}, {"frequency_cm-1": 601, "symmetry": "Au (∥ b)", "relative_intensity": 1, "raman_active": false, "kinetic_energy": "O 74%, S 20%", "motion": "bends SO₄ groups"}, {"frequency_cm-1": 606, "symmetry": "Ag", "relative_intensity": null, "raman_active": true, "kinetic_energy": "O 77%, S 20%", "motion": "bends SO₄ groups"}, {"frequency_cm-1": 609, "symmetry": "Bu (⊥ b)", "relative_intensity": 1, "raman_active": false, "kinetic_energy": "O 56%, H 31%", "motion": "bends SO₄ groups"}, {"frequency_cm-1": 609, "symmetry": "Au (∥ b)", "relative_intensity": 0, "raman_active": false, "kinetic_energy": "O 74%, S 19%", "motion": "bends SO₄ groups"}, {"frequency_cm-1": 610, "symmetry": "Bg", "relative_intensity": null, "raman_active": true, "kinetic_energy": "O 77%, S 20%", "motion": "bends SO₄ groups"}, {"frequency_cm-1": 611, "symmetry": "Ag", "relative_intensity": null, "raman_active": true, "kinetic_energy": "O 60%, H 25%", "motion": "bends SO₄ groups"}, {"frequency_cm-1": 614, "symmetry": "Ag", "relative_intensity": null, "raman_active": true, "kinetic_energy": "O 69%, S 22%", "motion": "bends SO₄ groups"}, {"frequency_cm-1": 626, "symmetry": "Bu (⊥ b)", "relative_intensity": 6, "raman_active": false, "kinetic_energy": "O 65%, S 20%", "motion": "bends SO₄ groups"}, {"frequency_cm-1": 626, "symmetry": "Au (∥ b)", "relative_intensity": 1, "raman_active": false, "kinetic_energy": "O 70%, S 20%", "motion": "bends SO₄ groups"}, {"frequency_cm-1": 626, "symmetry": "Bg", "relative_intensity": null, "raman_active": true, "kinetic_energy": "O 73%, S 20%", "motion": "bends SO₄ groups"}, {"frequency_cm-1": 654, "symmetry": "Au (∥ b)", "relative_intensity": 10, "raman_active": false, "kinetic_energy": "H 80%, O 16%", "motion": "turns H₂O groups"}, {"frequency_cm-1": 661, "symmetry": "Ag", "relative_intensity": null, "raman_active": true, "kinetic_energy": "H 73%, O 23%", "motion": "turns H₂O groups"}, {"frequency_cm-1": 690, "symmetry": "Bu (⊥ b)", "relative_intensity": 2, "raman_active": false, "kinetic_energy": "H 65%, O 28%", "motion": "turns H₂O groups"}, {"frequency_cm-1": 692, "symmetry": "Bg", "relative_intensity": null, "raman_active": true, "kinetic_energy": "H 88%", "motion": "turns H₂O groups"}, {"frequency_cm-1": 699, "symmetry": "Ag", "relative_intensity": null, "raman_active": true, "kinetic_energy": "H 92%", "motion": "turns H₂O groups"}, {"frequency_cm-1": 703, "symmetry": "Bg", "relative_intensity": null, "raman_active": true, "kinetic_energy": "H 75%, O 20%", "motion": "turns H₂O groups"}, {"frequency_cm-1": 719, "symmetry": "Bu (⊥ b)", "relative_intensity": 29, "raman_active": false, "kinetic_energy": "H 91%", "motion": "turns H₂O groups"}, {"frequency_cm-1": 722, "symmetry": "Au (∥ b)", "relative_intensity": 3, "raman_active": false, "kinetic_energy": "H 91%", "motion": "turns H₂O groups"}, {"frequency_cm-1": 742, "symmetry": "Ag", "relative_intensity": null, "raman_active": true, "kinetic_energy": "H 92%", "motion": "turns H₂O groups"}, {"frequency_cm-1": 772, "symmetry": "Bu (⊥ b)", "relative_intensity": 5, "raman_active": false, "kinetic_energy": "H 91%", "motion": "turns H₂O groups"}, {"frequency_cm-1": 790, "symmetry": "Bg", "relative_intensity": null, "raman_active": true, "kinetic_energy": "H 87%", "motion": "turns H₂O groups"}, {"frequency_cm-1": 795, "symmetry": "Au (∥ b)", "relative_intensity": 25, "raman_active": false, "kinetic_energy": "H 87%", "motion": "turns H₂O groups"}, {"frequency_cm-1": 869, "symmetry": "Bu (⊥ b)", "relative_intensity": 11, "raman_active": false, "kinetic_energy": "H 90%", "motion": "turns H₂O groups"}, {"frequency_cm-1": 877, "symmetry": "Au (∥ b)", "relative_intensity": 1, "raman_active": false, "kinetic_energy": "H 88%", "motion": "turns H₂O groups"}, {"frequency_cm-1": 882, "symmetry": "Bg", "relative_intensity": null, "raman_active": true, "kinetic_energy": "H 87%", "motion": "turns H₂O groups"}, {"frequency_cm-1": 889, "symmetry": "Ag", "relative_intensity": null, "raman_active": true, "kinetic_energy": "H 85%", "motion": "turns H₂O groups"}, {"frequency_cm-1": 927, "symmetry": "Bg", "relative_intensity": null, "raman_active": true, "kinetic_energy": "H 92%", "motion": "turns H₂O groups"}, {"frequency_cm-1": 927, "symmetry": "Ag", "relative_intensity": null, "raman_active": true, "kinetic_energy": "H 95%", "motion": "turns H₂O groups"}, {"frequency_cm-1": 937, "symmetry": "Au (∥ b)", "relative_intensity": 0, "raman_active": false, "kinetic_energy": "H 87%", "motion": "turns H₂O groups"}, {"frequency_cm-1": 938, "symmetry": "Bu (⊥ b)", "relative_intensity": 7, "raman_active": false, "kinetic_energy": "H 92%", "motion": "turns H₂O groups"}, {"frequency_cm-1": 981, "symmetry": "Ag", "relative_intensity": null, "raman_active": true, "kinetic_energy": "O 96%", "motion": "stretches S–O symmetrically"}, {"frequency_cm-1": 983, "symmetry": "Bu (⊥ b)", "relative_intensity": 4, "raman_active": false, "kinetic_energy": "O 95%", "motion": "stretches S–O symmetrically"}, {"frequency_cm-1": 984, "symmetry": "Au (∥ b)", "relative_intensity": 0, "raman_active": false, "kinetic_energy": "O 92%", "motion": "stretches S–O symmetrically"}, {"frequency_cm-1": 987, "symmetry": "Bg", "relative_intensity": null, "raman_active": true, "kinetic_energy": "O 93%", "motion": "stretches S–O symmetrically"}, {"frequency_cm-1": 1055, "symmetry": "Ag", "relative_intensity": null, "raman_active": true, "kinetic_energy": "O 53%, S 43%", "motion": "stretches S–O antisymmetrically"}, {"frequency_cm-1": 1062, "symmetry": "Bu (⊥ b)", "relative_intensity": 57, "raman_active": false, "kinetic_energy": "O 53%, S 44%", "motion": "stretches S–O antisymmetrically"}, {"frequency_cm-1": 1067, "symmetry": "Au (∥ b)", "relative_intensity": 0, "raman_active": false, "kinetic_energy": "O 52%, S 41%", "motion": "stretches S–O antisymmetrically"}, {"frequency_cm-1": 1077, "symmetry": "Bg", "relative_intensity": null, "raman_active": true, "kinetic_energy": "O 54%, S 42%", "motion": "stretches S–O antisymmetrically"}, {"frequency_cm-1": 1118, "symmetry": "Ag", "relative_intensity": null, "raman_active": true, "kinetic_energy": "O 57%, S 40%", "motion": "stretches S–O antisymmetrically"}, {"frequency_cm-1": 1118, "symmetry": "Bu (⊥ b)", "relative_intensity": 49, "raman_active": false, "kinetic_energy": "O 58%, S 41%", "motion": "stretches S–O antisymmetrically"}, {"frequency_cm-1": 1130, "symmetry": "Au (∥ b)", "relative_intensity": 9, "raman_active": false, "kinetic_energy": "O 56%, S 42%", "motion": "stretches S–O antisymmetrically"}, {"frequency_cm-1": 1165, "symmetry": "Au (∥ b)", "relative_intensity": 42, "raman_active": false, "kinetic_energy": "O 55%, S 44%", "motion": "stretches S–O antisymmetrically"}, {"frequency_cm-1": 1171, "symmetry": "Bu (⊥ b)", "relative_intensity": 14, "raman_active": false, "kinetic_energy": "O 54%, S 44%", "motion": "stretches S–O antisymmetrically"}, {"frequency_cm-1": 1174, "symmetry": "Bg", "relative_intensity": null, "raman_active": true, "kinetic_energy": "O 54%, S 42%", "motion": "stretches S–O antisymmetrically"}, {"frequency_cm-1": 1201, "symmetry": "Ag", "relative_intensity": null, "raman_active": true, "kinetic_energy": "O 53%, S 42%", "motion": "stretches S–O antisymmetrically"}, {"frequency_cm-1": 1204, "symmetry": "Bg", "relative_intensity": null, "raman_active": true, "kinetic_energy": "O 54%, S 43%", "motion": "stretches S–O antisymmetrically"}, {"frequency_cm-1": 1637, "symmetry": "Bu (⊥ b)", "relative_intensity": 1, "raman_active": false, "kinetic_energy": "H 94%", "motion": "bends H₂O groups"}, {"frequency_cm-1": 1640, "symmetry": "Au (∥ b)", "relative_intensity": 0, "raman_active": false, "kinetic_energy": "H 94%", "motion": "bends H₂O groups"}, {"frequency_cm-1": 1642, "symmetry": "Ag", "relative_intensity": null, "raman_active": true, "kinetic_energy": "H 94%", "motion": "bends H₂O groups"}, {"frequency_cm-1": 1647, "symmetry": "Bg", "relative_intensity": null, "raman_active": true, "kinetic_energy": "H 94%", "motion": "bends H₂O groups"}, {"frequency_cm-1": 1686, "symmetry": "Ag", "relative_intensity": null, "raman_active": true, "kinetic_energy": "H 93%", "motion": "bends H₂O groups"}, {"frequency_cm-1": 1688, "symmetry": "Bg", "relative_intensity": null, "raman_active": true, "kinetic_energy": "H 93%", "motion": "bends H₂O groups"}, {"frequency_cm-1": 1691, "symmetry": "Au (∥ b)", "relative_intensity": 1, "raman_active": false, "kinetic_energy": "H 93%", "motion": "bends H₂O groups"}, {"frequency_cm-1": 1694, "symmetry": "Bu (⊥ b)", "relative_intensity": 16, "raman_active": false, "kinetic_energy": "H 93%", "motion": "bends H₂O groups"}, {"frequency_cm-1": 3333, "symmetry": "Ag", "relative_intensity": null, "raman_active": true, "kinetic_energy": "H 93%", "motion": "stretches O–H"}, {"frequency_cm-1": 3335, "symmetry": "Au (∥ b)", "relative_intensity": 98, "raman_active": false, "kinetic_energy": "H 93%", "motion": "stretches O–H"}, {"frequency_cm-1": 3346, "symmetry": "Bu (⊥ b)", "relative_intensity": 68, "raman_active": false, "kinetic_energy": "H 96%", "motion": "stretches O–H symmetrically"}, {"frequency_cm-1": 3349, "symmetry": "Bg", "relative_intensity": null, "raman_active": true, "kinetic_energy": "H 95%", "motion": "stretches O–H"}, {"frequency_cm-1": 3349, "symmetry": "Ag", "relative_intensity": null, "raman_active": true, "kinetic_energy": "H 95%", "motion": "stretches O–H"}, {"frequency_cm-1": 3350, "symmetry": "Au (∥ b)", "relative_intensity": 44, "raman_active": false, "kinetic_energy": "H 95%", "motion": "stretches O–H"}, {"frequency_cm-1": 3359, "symmetry": "Bg", "relative_intensity": null, "raman_active": true, "kinetic_energy": "H 93%", "motion": "stretches O–H"}, {"frequency_cm-1": 3368, "symmetry": "Bu (⊥ b)", "relative_intensity": 12, "raman_active": false, "kinetic_energy": "H 92%", "motion": "stretches O–H antisymmetrically"}, {"frequency_cm-1": 3495, "symmetry": "Ag", "relative_intensity": null, "raman_active": true, "kinetic_energy": "H 94%", "motion": "stretches O–H"}, {"frequency_cm-1": 3495, "symmetry": "Au (∥ b)", "relative_intensity": 4, "raman_active": false, "kinetic_energy": "H 96%", "motion": "stretches O–H symmetrically"}, {"frequency_cm-1": 3495, "symmetry": "Bu (⊥ b)", "relative_intensity": 100, "raman_active": false, "kinetic_energy": "H 94%", "motion": "stretches O–H"}, {"frequency_cm-1": 3508, "symmetry": "Bg", "relative_intensity": null, "raman_active": true, "kinetic_energy": "H 96%", "motion": "stretches O–H symmetrically"}, {"frequency_cm-1": 3518, "symmetry": "Bu (⊥ b)", "relative_intensity": 56, "raman_active": false, "kinetic_energy": "H 95%", "motion": "stretches O–H"}, {"frequency_cm-1": 3519, "symmetry": "Ag", "relative_intensity": null, "raman_active": true, "kinetic_energy": "H 95%", "motion": "stretches O–H"}, {"frequency_cm-1": 3537, "symmetry": "Bg", "relative_intensity": null, "raman_active": true, "kinetic_energy": "H 93%", "motion": "stretches O–H antisymmetrically"}, {"frequency_cm-1": 3537, "symmetry": "Au (∥ b)", "relative_intensity": 11, "raman_active": false, "kinetic_energy": "H 93%", "motion": "stretches O–H antisymmetrically"}]}, "ground_state": {"method": "r²SCAN", "program": "dft", "energy_above_hull_meV_per_atom": 0, "magnetic_order": "none"}, "notes_on_the_results": {"notes": ["The second strongest line, at 3335 cm⁻¹, is 98% as strong as the strongest, so a small error could make them change places.", "The Born charges, as means over directions and each element's atoms, are 1.12 for Na, 2.13 for Mg, 0.60 for H, 3.30 for S and −1.31 for O. A line's dipole needn't follow from the mean Born charges, since their principal values run from 0.27 to 1.27 for H and from −2.30 to −0.83 for O."]}, "run_times": {"this_property": ["r²SCAN DFPT Γ-point phonons, permittivity and Born charges with their ground state (50 atoms, 24 k-points, further k-points of its own for the field's response): 4.0 min on 16 vCPUs (AMD EPYC)."]}}